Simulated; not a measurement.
{"material": "amorphous SiO₂/largely crystalline HfO₂ with an oxide layer of 75% Ge and 25% In", "family": "dipole layers between amorphous silica and largely crystalline hafnia", "design": {"dopant": "In", "codopant": "Ge", "share": 75}, "added_cations_1e14_per_cm2": {"Ge": 5.44, "In": 1.81}, "method": "Learned potentials made this structure. NEP89 quenched the two films, and PET-MAD relaxed them, and then, with every mass set to 25 u, melted the middle of the stack at 5000 K, held it at 3200 K for 4.5 ps, cooled it to 1400 K in 9 ps and then to 100 K, and relaxed it. r²SCAN at 500 eV (PAW, Γ point, dipole correction) then relaxed it for up to 12 steps, towards 0.12 eV/Å. Atoms tagged 0 stayed where the potentials put them, and those tagged 2 moved as one body. The undoped stacks' and crystalline oxides' values were calculated beforehand in the DFT code, with the same PAW files. A threshold shift is the vacuum step of a blank, which is the same stack with a layer of HfO₂, less this stack's.", "check_against_measurements": "This method missed its check: for six elements, differences between mean shifts were 0.32 V off, where 0.25 was allowed and predicting no change gives 0.44. That supports a large change's direction, and not its size. The other quantities are unchecked. No measured shift was compared for Ge. No measured shift was compared for In.", "limits": "There is no silicon channel, gate metal or fixed charge, and the layer was put at the interface by hand. The potentials have no explicit long-range electrostatics. PET-MAD's energies favour large dipoles more than r²SCAN's do, so it probably exaggerates differences between layers. The slab's free faces can set its gap. The melt's height is fixed by an assumed volume for each oxide, which the added thickness mostly repeats.", "note": "This is one small glass. Its step scatters from glass to glass by 0.6 to 1.2 V, depending on the layer, so only the mean of many is a prediction. A state's shares are as the DFT code divides it among the atoms, and another division would give other shares.", "zero_of_the_shifts": "The blank only adds HfO₂ to HfO₂, which should shift nothing, yet its vacuum step lies 0.26 ± 0.05 V from that of the stack with no layer, for an unknown cause. So the zero of these shifts is unsure by about that much, and those from the blank were mostly more negative than the measured ones. This layer's mean shift is negative from the blank and positive from the stack with no layer, so the calculation doesn't show which way it moves a threshold.", "threshold_shift_of_all_cells_V": {"mean": -0.107, "standard_error": 0.071, "cells": 124, "mean_from_the_stack_with_no_layer": 0.168}, "r2SCAN": {"vacuum_step_hafnia_less_silica_eV": -0.169, "slab_gap_eV": 2.933, "highest_filled_state_shares": {"O": 0.96, "Si": 0.0, "Hf": 0.04, "Ge": 0.0, "In": 0.0}, "lowest_empty_state_shares": {"O": 0.56, "Si": 0.03, "Hf": 0.1, "Ge": 0.12, "In": 0.18}, "threshold_shift_V": -1.685, "largest_force_left_eV_per_angstrom": 0.085, "dopants": {"Ge": {"effective_coordination_number": 4.2, "oxygen_bond_angstrom": 1.773, "share_of_its_oxygens_on_Si": 0.23, "share_of_its_oxygens_on_Hf": 0.59}, "In": {"effective_coordination_number": 4.6, "oxygen_bond_angstrom": 2.129, "share_of_its_oxygens_on_Si": 0.4, "share_of_its_oxygens_on_Hf": 0.6}}, "Si_O_Si_bridges": 43, "oxygens_on_one_Si": 10, "O_O_bonds": 0}, "structure_from_the_learned_potentials": {"cell_angstrom": [10.5, 10.5, 29.0], "elements": "O O O O O O O O O O Si O O Si O Si O Si Si Si O O Si O Si Si O O O O O O O O O Si Si Si Si O O O O Si Si Si Si O O O O O O Si O Si Si Si O Si Si O O O Si O O O O O O O Hf O O Hf O O O Hf Hf O Hf O Hf Hf Hf Hf O Hf O O Hf O O O Hf Hf Hf O O O O O O O O O O O O Hf Hf O Hf Hf O O O Hf O O Hf O O O O O Hf O O O O O O Hf O O Hf O O O O Hf Ge Ge O Ge O O O Ge O O Ge In Ge O O O O O In O O O O", "tags": "00000010100110011001011100111000000101111111001101010010101110101011111111121122221111221121212211222221111222121122121111112121212212212211222211111111111111111111111", "positions_angstrom": [[5.554, 1.892, 6.23], [6.562, 4.452, 5.722], [10.26, 9.547, 7.668], [0.335, 1.472, 8.786], [4.855, 10.169, 7.595], [3.696, 0.195, 5.254], [9.519, 4.583, 11.594], [0.95, 10.071, 5.341], [2.108, 1.053, 11.788], [6.982, 8.707, 7.696], [5.445, 3.518, 6.524], [1.581, 9.416, 13.03], [4.866, 1.471, 11.217], [2.313, 3.588, 6.158], [0.058, 5.784, 7.933], [3.453, 7.251, 9.549], [3.768, 7.853, 13.422], [0.138, 5.9, 6.319], [1.889, 1.726, 8.39], [4.376, 8.34, 12.021], [4.656, 7.613, 8.5], [1.959, 7.196, 8.929], [9.27, 5.546, 16.294], [7.842, 3.664, 9.748], [2.177, 0.62, 5.714], [10.296, 10.442, 8.996], [7.348, 3.357, 12.471], [2.558, 5.633, 12.534], [9.228, 2.069, 11.214], [8.821, 9.131, 5.637], [3.919, 3.954, 6.066], [5.776, 3.847, 8.114], [0.394, 7.495, 5.969], [2.238, 0.575, 7.322], [6.264, 9.827, 5.454], [5.738, 0.118, 11.282], [7.304, 8.705, 6.082], [3.298, 1.862, 11.032], [0.721, 6.199, 9.329], [1.188, 3.501, 16.504], [8.868, 10.436, 9.758], [6.413, 5.676, 10.107], [3.359, 8.352, 10.764], [2.72, 4.91, 11.075], [7.601, 5.665, 6.164], [6.919, 4.729, 8.918], [8.778, 0.537, 11.269], [4.882, 9.831, 12.469], [7.612, 5.646, 7.787], [3.767, 5.803, 10.212], [9.173, 5.46, 5.718], [9.972, 10.449, 12.242], [2.057, 3.175, 7.705], [10.387, 9.056, 6.125], [0.86, 9.851, 10.162], [5.102, 0.3, 6.11], [6.425, 6.214, 11.636], [5.566, 8.991, 8.46], [1.356, 4.959, 10.19], [1.082, 10.27, 11.734], [8.432, 3.449, 11.251], [7.103, 7.134, 5.627], [5.732, 7.661, 11.549], [1.957, 2.213, 5.292], [9.497, 6.197, 11.696], [1.336, 4.87, 5.808], [5.747, 9.733, 9.916], [7.973, 6.594, 12.019], [3.225, 3.427, 11.36], [10.068, 6.829, 10.297], [3.022, 1.598, 9.484], [7.261, 0.34, 11.775], [9.065, 10.014, 17.612], [1.38, 6.931, 20.105], [8.485, 4.292, 16.92], [1.42, 7.112, 22.214], [4.952, 2.244, 16.636], [5.431, 9.918, 16.011], [8.42, 5.746, 23.69], [10.17, 4.447, 23.318], [4.922, 1.863, 22.217], [4.922, 5.744, 23.686], [8.288, 2.865, 18.393], [9.325, 9.882, 15.688], [3.191, 6.098, 19.6], [3.2, 0.683, 19.594], [6.668, 9.696, 23.316], [6.673, 4.45, 23.317], [9.032, 2.568, 14.616], [6.736, 7.85, 19.218], [6.669, 8.223, 21.924], [9.789, 3.91, 19.269], [1.419, 1.861, 22.218], [2.787, 9.464, 18.842], [1.419, 8.552, 23.739], [8.418, 0.494, 23.693], [3.938, 9.403, 14.829], [2.986, 2.22, 15.86], [10.168, 9.698, 23.317], [3.171, 2.973, 21.932], [10.17, 2.973, 21.93], [8.417, 8.553, 23.736], [4.924, 3.303, 23.743], [2.081, 6.247, 15.013], [5.489, 9.426, 19.312], [4.932, 6.939, 20.03], [4.912, 1.569, 20.034], [4.917, 0.494, 23.688], [10.17, 8.223, 21.927], [3.17, 8.224, 21.926], [1.56, 1.744, 20.094], [8.42, 7.111, 22.211], [10.213, 5.884, 19.538], [6.679, 1.466, 14.575], [4.919, 7.112, 22.212], [3.171, 4.447, 23.319], [7.278, 0.991, 17.537], [1.421, 5.742, 23.687], [3.652, 4.249, 15.598], [5.608, 4.355, 17.044], [8.281, 6.626, 15.579], [8.169, 1.816, 20.081], [6.651, 0.47, 19.685], [10.169, 4.989, 15.034], [8.421, 3.304, 23.743], [8.488, 6.852, 19.919], [10.167, 5.694, 21.731], [10.359, 6.079, 17.408], [8.42, 1.861, 22.218], [1.664, 4.664, 18.886], [1.419, 3.301, 23.746], [3.162, 0.445, 21.732], [5.585, 5.354, 12.679], [3.17, 5.696, 21.732], [10.166, 0.445, 21.733], [0.894, 2.735, 18.528], [4.92, 8.552, 23.74], [6.667, 0.446, 21.732], [2.205, 5.292, 16.827], [8.072, 9.531, 19.43], [1.417, 0.493, 23.691], [6.672, 5.695, 21.729], [6.673, 2.974, 21.929], [3.168, 9.699, 23.317], [1.109, 5.536, 13.704], [0.156, 3.113, 14.894], [3.918, 4.998, 17.993], [6.804, 7.292, 16.249], [7.423, 8.548, 17.312], [2.233, 9.215, 15.954], [9.887, 1.515, 17.866], [1.848, 8.702, 17.631], [5.335, 7.344, 15.301], [1.063, 1.553, 15.053], [7.366, 3.058, 14.206], [4.236, 5.825, 14.105], [6.106, 1.007, 16.158], [0.192, 8.964, 17.998], [6.444, 4.202, 15.154], [3.576, 0.806, 14.642], [1.211, 3.755, 13.624], [6.352, 6.274, 17.649], [0.456, 10.09, 14.603], [2.552, 7.089, 17.752], [6.436, 3.492, 18.522], [2.596, 1.664, 17.778], [0.004, 6.621, 12.896]]}, "structure_after_r2SCAN": {"cell_angstrom": [10.5, 10.5, 29.0], "elements": "O O O O O O O O O O Si O O Si O Si O Si Si Si O O Si O Si Si O O O O O O O O O Si Si Si Si O O O O Si Si Si Si O O O O O O Si O Si Si Si O Si Si O O O Si O O O O O O O Hf O O Hf O O O Hf Hf O Hf O Hf Hf Hf Hf O Hf O O Hf O O O Hf Hf Hf O O O O O O O O O O O O Hf Hf O Hf Hf O O O Hf O O Hf O O O O O Hf O O O O O O Hf O O Hf O O O O Hf Ge Ge O Ge O O O Ge O O Ge In Ge O O O O O In O O O O", "tags": "00000010100110011001011100111000000101111111001101010010101110101011111111121122221111221121212211222221111222121122121111112121212212212211222211111111111111111111111", "positions_angstrom": [[5.554, 1.892, 6.23], [6.562, 4.452, 5.722], [10.26, 9.547, 7.668], [0.335, 1.472, 8.786], [4.855, 10.169, 7.595], [3.696, 0.195, 5.254], [9.494, 4.579, 11.568], [0.95, 10.071, 5.341], [2.105, 1.05, 11.758], [6.982, 8.707, 7.696], [5.445, 3.518, 6.524], [1.592, 9.372, 12.965], [4.867, 1.442, 11.219], [2.313, 3.588, 6.158], [0.058, 5.784, 7.933], [3.438, 7.252, 9.524], [3.721, 7.79, 13.349], [0.138, 5.9, 6.319], [1.889, 1.726, 8.39], [4.359, 8.307, 11.983], [4.656, 7.613, 8.5], [1.943, 7.205, 8.91], [9.259, 5.423, 16.155], [7.865, 3.655, 9.699], [2.177, 0.62, 5.714], [10.296, 10.442, 8.996], [7.307, 3.323, 12.383], [2.535, 5.589, 12.48], [9.232, 2.054, 11.186], [8.821, 9.131, 5.637], [3.919, 3.954, 6.066], [5.776, 3.847, 8.114], [0.394, 7.495, 5.969], [2.238, 0.575, 7.322], [6.264, 9.827, 5.454], [5.743, 0.094, 11.287], [7.304, 8.705, 6.082], [3.307, 1.842, 11.009], [0.712, 6.207, 9.323], [1.128, 3.403, 16.369], [8.867, 10.427, 9.75], [6.415, 5.664, 10.101], [3.353, 8.362, 10.723], [2.716, 4.888, 11.023], [7.601, 5.665, 6.164], [6.919, 4.729, 8.918], [8.781, 0.524, 11.263], [4.882, 9.786, 12.456], [7.612, 5.646, 7.787], [3.755, 5.8, 10.171], [9.173, 5.46, 5.718], [9.983, 10.436, 12.218], [2.057, 3.175, 7.705], [10.387, 9.056, 6.125], [0.866, 9.842, 10.137], [5.102, 0.3, 6.11], [6.414, 6.2, 11.626], [5.566, 8.991, 8.46], [1.345, 4.95, 10.154], [1.091, 10.26, 11.707], [8.429, 3.43, 11.208], [7.103, 7.134, 5.627], [5.714, 7.638, 11.511], [1.957, 2.213, 5.292], [9.473, 6.193, 11.669], [1.336, 4.87, 5.808], [5.758, 9.724, 9.913], [7.956, 6.601, 12.005], [3.243, 3.413, 11.296], [10.042, 6.83, 10.271], [3.037, 1.57, 9.462], [7.268, 0.31, 11.774], [9.023, 9.895, 17.485], [1.356, 6.815, 19.96], [8.496, 4.15, 16.764], [1.398, 6.981, 22.067], [4.906, 2.16, 16.505], [5.358, 9.845, 15.918], [8.397, 5.616, 23.542], [10.148, 4.316, 23.171], [4.9, 1.732, 22.07], [4.9, 5.613, 23.539], [8.262, 2.743, 18.258], [9.23, 9.781, 15.548], [3.17, 5.975, 19.481], [3.174, 0.593, 19.453], [6.646, 9.565, 23.169], [6.65, 4.32, 23.17], [9.007, 2.465, 14.438], [6.698, 7.729, 19.086], [6.646, 8.092, 21.777], [9.746, 3.792, 19.133], [1.397, 1.73, 22.071], [2.732, 9.383, 18.706], [1.396, 8.421, 23.592], [8.396, 0.363, 23.546], [3.881, 9.359, 14.721], [2.943, 2.155, 15.725], [10.146, 9.567, 23.17], [3.149, 2.842, 21.785], [10.148, 2.842, 21.783], [8.395, 8.422, 23.589], [4.901, 3.172, 23.596], [2.011, 6.177, 14.939], [5.449, 9.31, 19.155], [4.909, 6.821, 19.89], [4.889, 1.462, 19.888], [4.894, 0.363, 23.542], [10.148, 8.092, 21.78], [3.148, 8.093, 21.78], [1.537, 1.642, 19.954], [8.397, 6.98, 22.064], [10.188, 5.758, 19.418], [6.65, 1.382, 14.461], [4.897, 6.981, 22.065], [3.149, 4.316, 23.172], [7.238, 0.893, 17.4], [1.398, 5.612, 23.54], [3.598, 4.178, 15.473], [5.555, 4.252, 16.946], [8.277, 6.521, 15.47], [8.132, 1.697, 19.932], [6.615, 0.344, 19.554], [10.121, 4.875, 14.863], [8.398, 3.173, 23.596], [8.465, 6.73, 19.763], [10.145, 5.564, 21.584], [10.372, 5.937, 17.254], [8.398, 1.73, 22.071], [1.618, 4.547, 18.768], [1.397, 3.17, 23.599], [3.14, 0.314, 21.585], [5.562, 5.322, 12.633], [3.148, 5.565, 21.585], [10.143, 0.314, 21.586], [0.854, 2.618, 18.398], [4.897, 8.421, 23.593], [6.645, 0.315, 21.585], [2.131, 5.205, 16.735], [8.039, 9.412, 19.295], [1.395, 0.362, 23.544], [6.649, 5.564, 21.582], [6.65, 2.843, 21.782], [3.146, 9.568, 23.17], [1.07, 5.457, 13.623], [0.127, 3.01, 14.749], [3.867, 4.873, 17.882], [6.792, 7.182, 16.117], [7.392, 8.438, 17.179], [2.185, 9.142, 15.847], [9.855, 1.388, 17.731], [1.809, 8.588, 17.513], [5.334, 7.269, 15.168], [1.025, 1.45, 14.919], [7.336, 2.978, 14.112], [4.196, 5.763, 14.052], [6.06, 0.92, 16.037], [0.14, 8.816, 17.828], [6.412, 4.112, 15.058], [3.545, 0.751, 14.515], [1.202, 3.674, 13.501], [6.313, 6.167, 17.509], [0.416, 9.972, 14.552], [2.544, 6.991, 17.625], [6.415, 3.396, 18.392], [2.562, 1.579, 17.637], [0.002, 6.606, 12.846]]}, "run_times": ["melt and quench of 2 cells with the learned potential PET-MAD, 64 runs (167 atoms): 2,345 to 8,513 s each on 4 vCPUs (AMD EPYC, Intel Xeon).", "r²SCAN relaxation, 126 runs (167 atoms): 116 to 744 s each on 16 vCPUs (AMD EPYC, Intel Xeon).", "HSE06 single point, 4 runs (167 atoms): 436 to 985 s each on 16 vCPUs (AMD EPYC, Intel Xeon).", "r²SCAN relaxation (167 atoms): 988 s on 16 vCPUs (Intel Xeon)."]}